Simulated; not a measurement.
{"material": "amorphous Al₄₃Sc₂₉Hf₂₈ oxide", "family": "amorphous high-κ oxides", "design": {"base": "Al", "second": "Sc", "second_percent": 29, "third": "Hf", "third_percent": 28, "fourth": null, "fourth_percent": 0, "nitrogen": 0}, "nominal_atomic_percent": {"Al": 16.29, "Hf": 10.61, "O": 62.12, "Sc": 10.98}, "method": "The learned potential PET-MAD-S 1.6 cooled 6 melts of about 102 atoms (starting temperature 3800 to 4500 K) at 83 to 99 K/ps, with its pressure corrected to DFT's, to 45% of their starting temperature, and then to 300 K in a few ps. r²SCAN+rVV10 then relaxed each glass's atoms and volume at 0 K. Springs kept the hot anions from pairing. So fast a quench leaves more disorder than a real glass has, and the composition may really crystallise or unmix. VASP then calculated the cells in r²SCAN+rVV10 at one k-point, without spin. A cell counts as relaxed if no force is over 0.15 eV/Å. A learned potential proposes how the ions follow a strain or a field, and directions in which it slides are pinned. That can leave one cell's modulus a fifth too high. The moduli are Voigt's averages, an upper bound. Neighbours are counted within 1.32 times the cation's usual distance to its three nearest anions, and their means are over the cations. The mean bond length averages each kind of bond's median. The formation energy is from the elements' crystals and molecules, whose runs had their own cutoff and k-meshes, with no correction. The electrons' responses are plain r²SCAN's. The spectrum is of independent electrons on a finer mesh, with the empty bands raised by HSE06's shift. Tauc's line is fitted where α is 30,000 to 200,000 per cm, and no gap is given where it ends well below the cells' lowest transitions. The index is at 633 nm, from ε∞ in a finite field, with that spectrum's dispersion.", "check_against_measurements": {"summary": "Against measurements on dense films and bulk glasses of oxides and oxynitrides, this method's mean error, and its root-mean-square error in a change, were: density 1% low and 5% (45 cases); Young's modulus 18% low and 21% (29 cases); index 1% high and 3% (34 cases); dielectric constant κ 3% low and 37% (76 cases); Tauc gap 13% low and 23% (31 cases, and 1 with no value). Over amorphous materials of all sorts, they were 1% high and 2% for 50 bond lengths, and 1% high and 13% for 53 coordination numbers. No formation energy or thermal conductivity was compared.", "properties": {"density": {"bar": "met", "least_change_taken_as_resolved": "12%"}, "Young's modulus": {"bar": "missed, with an error in a change of 21% (23% among films), against a bar of 11% and 64% for predicting no change", "least_change_taken_as_resolved": "26%"}, "refractive index": {"bar": "missed, with an error in a change of 4.1% among films, against a bar of 3.5% and 19% for predicting no change", "least_change_taken_as_resolved": "7%"}, "dielectric constant κ": {"bar": "missed, with an error in a change of 37% (45% among films), against a bar of 15% and 90% for predicting no change", "least_change_taken_as_resolved": "57%"}, "Tauc gap": {"bar": "missed, with an error in a change of 23%, against a bar of 9% and 39% for predicting no change", "least_change_taken_as_resolved": "26%"}, "mean bond length": {"bar": "missed, with an error in a change of 2.7% among films, against a bar of 2% and 22% for predicting no change", "least_change_taken_as_resolved": "4%"}, "mean coordination number": {"bar": "missed, with an error in a change of 13% (15% among films), against a bar of 10% and 69% for predicting no change", "least_change_taken_as_resolved": "17%"}}}, "density_g_per_cm3": {"mean": 5.442, "standard_error": 0.079, "cells": 6}, "youngs_modulus_gpa": {"mean": 142.428, "standard_error": 3.128, "cells": 6}, "refractive_index": {"mean": 1.942, "standard_error": 0.011, "cells": 4}, "static_dielectric_constant": {"mean": 15.647, "standard_error": 0.634, "cells": 4}, "tauc_gap_ev": {"mean": 5.708, "standard_error": 0.069, "cells": 4}, "mean_coordination": {"mean": 5.472, "standard_error": 0.059, "cells": 6}, "mean_bond_length_angstrom": {"mean": 1.998, "standard_error": 0.005, "cells": 6}, "formation_energy_ev_per_atom": {"mean": -3.535, "standard_error": 0.008, "cells": 6}, "reuss_lower_bound_on_youngs_modulus_gpa": 131.985, "neighbours": {"Al": {"O": {"number": 4.515, "median_distance_angstrom": 1.795}}, "Hf": {"O": {"number": 6.354, "median_distance_angstrom": 2.102}}, "O": {"Al": {"number": 1.179, "median_distance_angstrom": 1.795}, "Hf": {"number": 1.09, "median_distance_angstrom": 2.102}, "Sc": {"number": 1.066, "median_distance_angstrom": 2.116}}, "Sc": {"O": {"number": 6.03, "median_distance_angstrom": 2.116}}}, "spectrum": {"note": "Near and below the gap it includes the defect states that so fast a quench leaves.", "photon_energy_ev": [4.7, 5.2, 5.7, 6.2, 6.7, 7.2, 7.7, 8.2, 8.7], "epsilon_2": [0.0, 0.003, 0.041, 0.316, 1.158, 2.292, 3.399, 4.066, 4.515]}, "notes_on_the_results": {"remarks": ["HSE06's highest filled and lowest empty levels at Γ, which may be a defect's, lie 5.06, 5.68, 5.67, 5.72 eV apart in the cells. It puts the six levels on each side of the gap 1.25 eV further apart, on average, than r²SCAN does.", "Tauc's line is fitted to the cells' mean r²SCAN spectrum of independent electrons, raised by that much, where α is 30,000 to 200,000 cm⁻¹. α first reaches 10,000 cm⁻¹ at 5.90 eV and 100,000 cm⁻¹ at 6.50 eV.", "The cells' own indices are 1.964, 1.937, 1.915, 1.953, and those cells' mean density is 5.536 g/cm³."]}, "run_times": ["melt and quench on the learned potential PET-MAD-S 1.6 (with VASP's single points, to correct its pressure), 6 runs (98 to 103 atoms): 6,116 to 10,723 s each on 4 vCPUs (AMD EPYC).", "r²SCAN+rVV10 relaxation in VASP, 6 runs (98 to 103 atoms): 355 to 1,114 s each on 16 vCPUs (AMD EPYC, Intel Xeon).", "r²SCAN response to a field in VASP, 4 runs (103 atoms): 1,200 to 1,422 s each on 16 vCPUs (AMD EPYC, Intel Xeon).", "r²SCAN+rVV10 force constants in VASP, 4 runs (103 atoms): 519 to 1,603 s each on 16 vCPUs (AMD EPYC, Intel Xeon).", "r²SCAN+rVV10 elastic constants in VASP, 6 runs (98 to 103 atoms): 1,021 to 2,750 s each on 16 vCPUs (AMD EPYC, Intel Xeon).", "HSE06 levels in VASP, 4 runs (103 atoms): 141 to 280 s each on 16 vCPUs (AMD EPYC, Intel Xeon).", "r²SCAN optical spectrum in VASP, 4 runs (103 atoms): 685 to 871 s each on 16 vCPUs (AMD EPYC, Intel Xeon)."]}